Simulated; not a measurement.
{"material": "amorphous Zr₆₉Ca₁₉B₇P₅", "nominal_atomic_percent": {"B": 7.0, "Ca": 19.0, "P": 5.0, "Zr": 69.0}, "how_its_cells_were_made": "The learned potential PET-MAD-S 1.6 cooled 6 melts of about 100 atoms (starting temperature 3600 to 4100 K) at 99 to 110 K/ps, with its pressure corrected to DFT's, to 45% of their starting temperature, and then to 300 K in a few ps. VASP, in r²SCAN at one k-point, without spin, then relaxed each glass's atoms and volume at 0 K. So fast a quench leaves more disorder than a real glass has, and the composition may really crystallise or unmix.", "caution": "Some of these results are doubtful; see the notes after them.", "cell": "Number 3 of 6. One cell's values scatter about the glass's.", "atoms_in_the_cell": {"B": 7, "Ca": 19, "P": 5, "Zr": 69}, "structure": {"method": "A learned potential's quench, relaxed in r²SCAN by VASP.", "cubic_cell_side_angstrom": 13.486, "positions_angstrom": {"B": [[3.27, 9.15, 2.24], [1.49, 12.85, 3.1], [1.29, 3.73, 5.51], [9.08, 11.81, 4.47], [6.59, 10.25, 2.85], [1.76, 12.98, 9.14], [6.8, 3.14, 1.26]], "Ca": [[6.9, 7.6, 11.77], [8.26, 4.83, 9.87], [9.97, 6.86, 1.85], [0.4, 7.16, 0.67], [11.0, 7.0, 11.67], [11.86, 6.52, 8.19], [0.92, 8.39, 9.89], [0.76, 4.88, 10.56], [9.42, 5.98, 5.44], [4.14, 6.64, 2.41], [9.5, 13.09, 11.19], [9.41, 9.93, 12.75], [8.45, 8.42, 8.43], [6.42, 4.25, 7.01], [12.38, 4.36, 0.84], [3.69, 6.42, 12.58], [4.31, 6.19, 9.14], [11.28, 2.97, 10.59], [11.15, 10.56, 9.18]], "P": [[3.42, 3.61, 10.85], [8.32, 2.28, 11.53], [12.86, 5.95, 3.25], [9.48, 8.56, 4.36], [1.59, 6.24, 8.03]], "Zr": [[12.59, 11.98, 3.69], [1.89, 11.76, 5.39], [0.16, 1.51, 12.95], [2.86, 8.34, 6.76], [11.56, 0.74, 5.52], [12.05, 8.46, 3.83], [6.38, 0.4, 11.43], [9.12, 10.49, 2.61], [13.43, 12.65, 7.54], [4.56, 9.56, 4.21], [2.3, 1.34, 1.78], [4.52, 11.53, 12.63], [5.37, 9.45, 8.31], [3.34, 1.05, 12.12], [7.56, 10.07, 5.54], [5.24, 0.86, 0.84], [6.55, 1.8, 3.41], [7.15, 7.88, 3.35], [1.61, 7.63, 3.78], [6.92, 11.86, 0.78], [4.45, 3.55, 1.96], [5.75, 7.46, 6.01], [10.55, 3.35, 7.3], [6.7, 10.75, 10.81], [5.81, 3.35, 12.28], [3.18, 5.6, 5.43], [2.27, 10.86, 8.2], [11.02, 0.55, 8.41], [13.23, 2.58, 7.45], [12.09, 3.52, 4.52], [9.06, 3.32, 2.48], [8.12, 1.09, 0.52], [6.49, 4.7, 3.78], [6.86, 12.42, 3.81], [3.84, 9.54, 10.77], [1.06, 1.36, 4.8], [3.93, 2.93, 5.11], [3.89, 0.16, 4.22], [5.43, 9.2, 1.01], [12.83, 10.44, 12.18], [9.75, 0.16, 3.09], [7.3, 12.16, 8.6], [1.6, 1.7, 9.84], [5.96, 0.85, 6.65], [10.65, 10.59, 5.71], [1.45, 4.2, 3.16], [2.84, 0.57, 7.18], [8.77, 2.41, 5.31], [0.26, 5.84, 5.78], [8.8, 13.14, 6.37], [6.84, 5.53, 0.93], [3.8, 11.65, 2.0], [12.75, 1.23, 2.33], [8.8, 4.3, 13.12], [1.29, 10.27, 3.0], [2.45, 3.7, 7.69], [12.79, 13.21, 10.71], [4.95, 11.58, 6.46], [1.82, 11.85, 11.23], [2.34, 3.65, 13.29], [4.3, 12.6, 9.51], [10.65, 2.02, 0.16], [0.88, 12.3, 0.72], [11.29, 12.66, 0.44], [4.87, 2.15, 9.23], [8.06, 1.73, 8.75], [12.21, 9.97, 1.35], [0.12, 9.41, 6.07], [2.26, 9.67, 0.09]]}}, "density": {"method": "The volume that VASP's r²SCAN gave after the learned potential's quench.", "known_error": "Against 31 measured amorphous metals it was 3% high on average, and its root-mean-square error in a change was 9%.", "g_per_cm3": 4.93}, "resistivity": {"method": "Calculated by the Kubo–Greenwood formula, in r²SCAN without spin, by our plane-wave PAW DFT code, at 500 eV on a shifted 3×3×3 mesh. The formula's delta function is broadened to a half-width of 0.1 eV at 1/e of its height. The conductivity is averaged over the axes. The structure is VASP's relaxed one, with no thermal motion, so the temperature enters only by the Fermi function. Spin–orbit coupling, localisation beyond the cell, and a real sample's impurities, voids and surfaces are left out.", "known_error": "It narrowly missed our bar on 93 measured amorphous metals with under 40% of Mn, Fe and Co. It was about 10% low on average, and the root-mean-square error of the logarithm was 26% (32% among films), against 53% for one constant. By a split made afterwards, the 71 that are based on transition metals give 21% against 28%, with 83% of clearly different pairs in the right order, where our bar is 85%. All ten that measure over 300 µΩ cm came out at 0.4 to 0.7 of that. Only one of the 93 held nitrogen, and none was a boride or phosphide of an early transition metal.", "at_300_k_microohm_cm": 210.0, "at_other_broadenings_microohm_cm": {"0.05 eV": 213.0, "0.2 eV": 204.0, "0.4 eV": 189.0}, "notes_on_the_results": {"cautions": ["The ten checked alloys that were calculated at over 200 µΩ cm came out at 0.5 to 1.4 of their measured values, and mostly too low."]}}, "density_of_states": {"method": "Our sums over the same levels, in r²SCAN without spin, by our plane-wave PAW DFT code, each broadened by exp(−x²/s²) with s = 0.15 eV, and counting both spins.", "known_error": "It wasn't checked against measurements. A measured Sommerfeld coefficient is larger than the bare one, by the electrons' coupling to vibrations and spins.", "at_the_fermi_level_per_ev_and_atom": 0.94}, "notes_on_the_results": {"caution": ["Some or all of this alloy's cells have partly unmixed, into domains about as wide as a cell. So the values can depend on the cell's size, and needn't be a uniform glass's."]}, "run_times": ["r²SCAN ground state and Kubo–Greenwood sums in our DFT code (100 atoms): 498 s on 16 vCPUs (AMD EPYC)."]}